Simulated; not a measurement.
{"formula": "FePtSb6", "space_group": "C2/m", "property": "band gap", "method": {"name": "HSE06, without phonons or spin–orbit coupling, but for the values that name the coupling", "program": "dft", "known_error": "In our tests on eight compounds of Cr, Fe, Co or Ni without moments, HSE06's gap was always wider than the measured one, by 0.5 to 2.3 eV, about as much as it lay above plain r²SCAN's."}, "notes": ["If this gap lies between the filled and the empty d levels of Fe, HSE06 may overstate it, since in pyrite it sets such levels over 1 eV farther apart than GW does (Zhang and Jiang, 2021, Front. Chem. 9, 747972).", "HSE06's band edges were sought on its k-mesh, at points where the ground state's bands lie at or near their edges, and where its own levels pointed to a narrower gap. So a place that symmetry doesn't fix is usually taken from those bands, and is only rough.", "The change that spin–orbit coupling makes to the gap is from HSE06 made self-consistent with it.", "Coordinates of k are in the reciprocal axes of the conventional cell."], "values": {"band_gap_eV": 0.45, "gap_type": "indirect", "valence_top_at": "Γ", "conduction_bottom_at": "near k = (0.45, 0, −0.2)", "least_direct_gap_eV": 0.52, "least_direct_gap_at": "Γ", "band_gap_with_spin_orbit_eV": 0.47, "least_direct_gap_with_spin_orbit_eV": 0.53}, "structure": {"cell": {"a": 13, "b": 9.189, "c": 9.207, "beta": 134.86}, "sites": [["Fe", "4e", 0.25, 0.25, 0], ["Pt", "4f", 0.25, 0.25, 0.5], ["Sb", "4i", 0.151, 0, 0.3014], ["Sb", "4i", 0.1745, 0, 0.0148], ["Sb", "8j", 0.0099, 0.3442, 0.8478], ["Sb", "8j", 0.155, 0.1627, 0.6651]], "relaxed_in": "r²SCAN+rVV10", "starting_structure": "a calculated one from the Alexandria database"}, "ground_state": {"method": "r²SCAN+rVV10", "program": "dft", "energy_above_hull_meV_per_atom": 0, "band_gap_eV": 0.29, "band_gap_with_spin_orbit_eV": 0.29, "magnetic_order": "none"}, "notes_on_the_results": {"notes": ["At their nearest, the two edges' k-points lie 0.22 Å⁻¹ apart.", "The coupling changes the ground state's gap by at most a third, and on average narrows its direct gaps by under a third of the least one, so the bands are taken not to be inverted by it."]}, "run_times": {"this_property": ["HSE06 single point with band energies, 6 runs (16 atoms): from 27 s (3×3×3 k-mesh, bands at 6 k-points) to 39 s (32 k-points, bands at 5 k-points) on 16 vCPUs (AMD EPYC), summing to 3.3 min.", "HSE06+SOC single point with band energies, 2 runs (16 atoms, 3×3×3 k-mesh): 2.9 min (bands at 1 k-point) and 3.9 min (bands at 6 k-points) on 32 vCPUs (AMD EPYC).", "Together these used 4.5 vCPU-hours."]}}